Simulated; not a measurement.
{"formula": "LaNbO4", "space_group": "I4_1/a", "property": "Seebeck coefficient against doping and temperature", "of": {"carriers": "holes"}, "method": {"name": "Boltzmann equation at a constant relaxation time, on r²SCAN's bands with spin–orbit coupling", "program": "The DFT code and BoltzTraP2 26.3.1"}, "notes": ["BoltzTraP2 interpolated the bands from 193 k-points that symmetry leaves distinct, and misses further points near the edges by about 1 meV.", "Each mass is that of one parabolic band with as many holes and the same conductivity or Seebeck coefficient.", "The values without an axis are for grains of all orientations side by side.", "While one sign of carrier conducts, the coefficient depends on how the relaxation time changes with energy, and not on its length. The second set of values has scattering in proportion to the density of states, which in doped crystals missed measurements by more, nearly always falling short, and sometimes had the wrong sign.", "Doping only moves the Fermi level in the static crystal's bands, which is crude at 10²¹ per cm³. Phonon drag and polarons are left out, and whether the crystal can be so doped or so heated isn't calculated.", "The remaining notes are on the crystal's structure and ground state.", "In a wide-gap oxide of Ti, V, Nb, Ta, Mo or W, the gap in r²SCAN is typically 0 to 15% below the measured edge of absorption, by our tests."], "caution": "Some of these results are doubtful; see the notes after them.", "structure": {"origin_choice": 2, "cell": {"a": 5.406, "c": 11.625}, "sites": [["La", "4a", 0, 0.25, 0.125], ["Nb", "4b", 0, 0.25, 0.625], ["O", "16f", 0.1609, 0.0067, 0.7109]], "relaxed_in": "r²SCAN", "starting_structure": "a calculated one from the Materials Project"}, "values": {"net_doping_per_cm3": [1e+18, 1e+19, 1e+20, 1e+21], "seebeck_coefficient_microvolt_per_K": {"300 K": [777, 579, 381, 186], "600 K": [832, 634, 436, 237], "900 K": [865, 666, 468, 270]}, "seebeck_coefficient_with_scattering_by_density_of_states_microvolt_per_K": {"300 K": [735, 537, 340, 154], "600 K": [812, 614, 415, 220], "900 K": [855, 656, 458, 261]}, "seebeck_coefficient_by_axis_microvolt_per_K": {"a": {"300 K": [778, 579, 381, 186], "600 K": [833, 635, 436, 238], "900 K": [864, 666, 467, 269]}, "c": {"300 K": [773, 575, 377, 182], "600 K": [829, 631, 433, 234], "900 K": [869, 670, 472, 274]}}, "conductivity_over_relaxation_time_1e18_per_ohm_m_s": {"300 K": [0.0085, 0.085, 0.84, 7.8], "600 K": [0.0059, 0.059, 0.58, 5.5], "900 K": [0.0045, 0.045, 0.45, 4.3]}, "conductivity_over_relaxation_time_by_axis_1e18_per_ohm_m_s": {"a": {"300 K": [0.011, 0.11, 1.1, 9.9], "600 K": [0.0075, 0.075, 0.74, 7.0], "900 K": [0.0057, 0.057, 0.57, 5.4]}, "c": {"300 K": [0.004, 0.04, 0.4, 3.7], "600 K": [0.0027, 0.027, 0.27, 2.5], "900 K": [0.0021, 0.021, 0.2, 2.0]}}, "fermi_level_below_the_valence_band_top_eV": {"300 K": [-0.18, -0.12, -0.06, 0.01], "600 K": [-0.41, -0.29, -0.17, -0.04], "900 K": [-0.65, -0.48, -0.3, -0.11]}, "conductivity_mass_in_electron_masses": {"300 K": [3.3, 3.3, 3.4, 3.6], "600 K": [4.8, 4.8, 4.8, 5.1], "900 K": [6.3, 6.3, 6.3, 6.6]}, "seebeck_mass_in_electron_masses": {"300 K": [9.0, 9.0, 8.9, 8.5], "600 K": [6.9, 6.9, 6.9, 6.6], "900 K": [5.9, 5.9, 5.9, 5.7]}, "highest_power_factor_over_relaxation_time_1e10_W_per_m_K2_s": {"300 K": 27, "600 K": 31, "900 K": 31}, "doping_at_that_power_factor_per_cm3": {"300 K": 1e+21, "600 K": 1e+21, "900 K": 1e+21}, "seebeck_coefficient_at_that_power_factor_microvolt_per_K": {"300 K": 186, "600 K": 237, "900 K": 270}, "gap_of_these_bands_eV": 4.67}, "ground_state": {"method": "r²SCAN", "program": "dft", "energy_above_hull_meV_per_atom": 0, "magnetic_order": "none"}, "notes_on_the_results": {"notes": ["The bands have a gap of 4.67 eV, against a gap of 4.68 eV without spin–orbit coupling. r²SCAN puts empty f bands too low and filled ones too high, so these results would be unreliable if the narrow f bands of La lay near a band edge, which this calculation doesn't tell.", "Within 0.3 eV of their top, the valence bands have maxima at a point near k = (0.01, 0.36, 0.99) (4 valleys), at the zone-boundary point k = (0, 0, 1) (one valley, shared by 2 bands), at a point near k = (0.25, 0.1, 0.99) (4 valleys, 0.26 eV lower) and at a point near k = (0.31, 0, 0) (4 valleys, 0.28 eV lower). Here k is in the reciprocal axes of the conventional cell. Valleys with a barrier of under 15 meV between them count as one.", "The highest power factor is sought among the dopings of 10¹⁷ to 10²¹ per cm³ that give the coefficient the carriers' own sign, and leave the Fermi level within 0.5 eV of the gap. At 300, 600 and 900 K it is still rising at one of those limits."], "on_the_method": {"known_error": "In our only tests with gaps over 1 eV in r²SCAN, on three oxides and TiCoSb, whose gaps reach 2.2 eV, it fell short of all 14 measured coefficients, typically by a third."}}, "run_times": {"this_property": ["r²SCAN+SOC single point with band energies, 3 runs (12 atoms, 75 k-points): from 11 s (bands at 39 k-points) to 25 s (bands at 175 k-points) on 16 vCPUs (AMD EPYC), summing to 47 s.", "BoltzTraP2, band interpolation and Boltzmann transport (12 atoms, 17 bands, 193 irreducible k-points): 8 s on 4 vCPUs (AMD EPYC).", "BoltzTraP2, band interpolation and search for valleys (12 atoms, 17 bands, 193 irreducible k-points): 3 s on 4 vCPUs (AMD EPYC).", "Together these used 13 vCPU-minutes."]}}